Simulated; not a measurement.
{"formula": "Rb2ErInI6", "space_group": "R-3", "property": "band gap", "method": {"name": "HSE06, without phonons or spin–orbit coupling, but for the values that name the coupling", "program": "our DFT code", "known_error": "In our tests on six semiconductors with 4f electrons in the core, HSE06's gap was narrower than the measured one, mostly an edge of absorption, by 0.35 eV on average and by up to 0.6."}, "notes": ["Real 4f levels can lie within the gap, and absorb light below it.", "Coordinates of k are in the reciprocal axes of the conventional cell.", "The remaining notes are on the crystal's structure and ground state.", "Er is calculated as trivalent, with its 4f electrons held in the core, so their moment and levels are left out. Its PAW file is pslibrary's, regenerated with an added f projector that was set by agreement with VASP.", "The ground state's values with spin–orbit coupling are our DFT code's without it, plus the changes that VASP finds in r²SCAN, since our DFT code can't add it with our PAW files that hold 4f electrons in the core."], "caution": "The crystal's structure or ground state is in some doubt; see the notes after the results.", "values": {"band_gap_eV": 3.23, "gap_type": "direct", "valence_top_at": "zone-boundary point k = (0.5, 0, 0.5)", "conduction_bottom_at": "zone-boundary point k = (0.5, 0, 0.5)", "least_direct_gap_eV": 3.23, "band_gap_with_spin_orbit_eV": 3.12, "least_direct_gap_with_spin_orbit_eV": 3.12}, "structure": {"cell": {"a": 8.944, "c": 19.694}, "sites": [["Rb", "6c", 0, 0, 0.2419], ["Er", "3a", 0, 0, 0], ["In", "3b", 0, 0, 0.5], ["I", "18f", 0.0352, 0.4232, 0.753]], "relaxed_in": "r²SCAN+rVV10", "starting_structure": "a calculated one from the Alexandria database"}, "ground_state": {"method": "r²SCAN+rVV10", "program": "our DFT code", "energy_above_hull_meV_per_atom": 34, "band_gap_eV": 2.76, "band_gap_with_spin_orbit_eV": 2.65, "magnetic_order_without_4f_moments": "none"}, "notes_on_the_results": {"notes": ["The conduction bands are as low at the zone-boundary point k = (0, 0, 1.5), to within 0.01 eV.", "The gap with spin–orbit coupling is HSE06's, less the 0.11 eV that the coupling takes from the gap in VASP's r²SCAN on this structure. That is only an estimate, and may be too wide, since VASP's band edges weren't searched for. The least direct gap with it is estimated in the same way. The coupling can't be added in our DFT code, since our PAW files with 4f electrons in the core are only scalar-relativistic.", "The remaining notes are on the crystal's structure and ground state.", "The crystal's relaxation moved far from the starting structure.", "The crystal's relaxation began in space group R3 with 10 atoms in the primitive cell, and ended within 0.03 Å of the higher symmetry of space group R-3.", "The ground state's band edges weren't searched for again with spin–orbit coupling, so its gap with that may be too wide."]}, "run_times": {"this_property": ["Our DFT code, HSE06 single point with band energies (10 atoms, 3×3×3 k-mesh, bands at 6 k-points): 2.3 min on 16 vCPUs (AMD EPYC)."]}}